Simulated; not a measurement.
{"formula": "Na3V(SO4)3", "space_group": "P-1", "property": "band gap and magnetic moments under pressure", "method": {"name": "r²SCAN+U (U = 1 eV on V), from cells of slightly less and more volume with the shape and atoms relaxed, at 0 K", "program": "dft", "known_error": "In our tests of r²SCAN on nine mostly stiff crystals without moments, the gap's dE/d ln V was on average 1.0 eV from the measured one and its dE/dP 7 meV per GPa, though a soft crystal's error per GPa can be many times that, and those tests say nothing of a magnet's slopes."}, "notes": ["The remaining notes are on the crystal's structure and ground state.", "In our tests on oxides, the gap in r²SCAN with a U missed measured ones by 0.5 eV on average, and was about as often too wide as too narrow.", "r²SCAN+U can choose the wrong magnetic order, or give one to a crystal that really has none.", "With a U, an order of the d orbitals can distort a crystal far more than it really does."], "caution": "Some of these results are doubtful; see the notes after them.", "values": {"gap_slope_with_pressure_meV_per_GPa": 14.8, "gap_slope_with_log_volume_eV": -0.63, "least_direct_gap_slope_with_log_volume_eV": -0.63, "log_moment_slope_with_log_volume": 0.01, "hydrostatic_bulk_modulus_GPa": 42.7}, "structure": {"cell": {"a": 8.141, "b": 8.339, "c": 8.416, "alpha": 106.9, "beta": 107.84, "gamma": 107.6}, "sites": [["Na", "2i", 0.1288, 0.2676, 0.6489], ["Na", "2i", 0.2565, 0.6437, 0.113], ["Na", "2i", 0.3691, 0.8983, 0.7402], ["V", "1a", 0, 0, 0], ["V", "1h", 0.5, 0.5, 0.5], ["S", "2i", 0.0431, 0.396, 0.2584], ["S", "2i", 0.2525, 0.0406, 0.3955], ["S", "2i", 0.4172, 0.2836, 0.0724], ["O", "2i", 0.0165, 0.758, 0.9235], ["O", "2i", 0.0255, 0.6766, 0.6258], ["O", "2i", 0.0264, 0.4731, 0.7873], ["O", "2i", 0.0631, 0.9947, 0.2495], ["O", "2i", 0.2087, 0.9849, 0.5332], ["O", "2i", 0.2585, 0.4962, 0.3442], ["O", "2i", 0.2756, 0.1185, 0.071], ["O", "2i", 0.3235, 0.3771, 0.9835], ["O", "2i", 0.3566, 0.952, 0.3193], ["O", "2i", 0.3661, 0.2479, 0.4885], ["O", "2i", 0.45, 0.5924, 0.7266], ["O", "2i", 0.471, 0.7861, 0.0123]], "relaxed_in": "r²SCAN+U (U = 1 eV on V)", "starting_structure": "a measured one from the Crystallography Open Database"}, "ground_state": {"method": "r²SCAN+U", "program": "dft", "energy_above_hull_meV_per_atom": 0, "band_gap_eV": 1.32, "magnetic_order": "ferromagnetic", "kind_of_order_is_decided_in_this_method": false}, "notes_on_the_results": {"notes": ["With 2% less and more volume (steps of 0.02 in ln V), and the shape and atoms relaxed, in the same magnetic order, the pressure changes by +0.91 and −0.80 GPa, which is a bulk modulus of 42.7 GPa. Each 1% of volume changes a by 0.48%, b by 0.33% and c by 0.28%, and the angles too.", "The r²SCAN+U gap changes by +13 meV when squeezed and by −12 meV when stretched, so dE/d ln V is −0.63 eV and dE/dP is 14.8 meV per GPa.", "The least direct gap changes by +13 meV when squeezed and by −12 meV when stretched, so its dE/d ln V is −0.63 eV and its dE/dP is 14.8 meV per GPa.", "The integral of the spin density's size, which is 0.11 μB per atom, changes by −0.03% when squeezed and by +0.03% when stretched, so d ln m/d ln V is 0.01. The net moment doesn't change.", "A slope of under 1 eV in the volume is within the method's error, so even its sign is unsure.", "The remaining notes are on the crystal's structure and ground state.", "The crystal's relaxation began in space group R-3 with 38 atoms in the primitive cell, and didn't keep that symmetry.", "The magnetic order is undecided, since the lowest states are too close to rank with confidence.", "The gap depends on the order: in r²SCAN+U and on the same k-points, another state, with opposed spins and no net moment, has a gap that is 0.07 eV wider."]}, "run_times": {"this_property": ["r²SCAN+U relaxation in a fixed cell, 9 runs (38 atoms, 96 k-points, spin-polarised): from 2.1 min (4 steps) to 3.9 min (6 steps) on 16 vCPUs (AMD EPYC), summing to 27 min.", "r²SCAN+U single point with band energies, 3 runs (38 atoms, 96 k-points, bands at 54 k-points, spin-polarised): 74 to 88 s each on 16 vCPUs (AMD EPYC), summing to 4.1 min.", "Together these used 8.4 vCPU-hours."]}}